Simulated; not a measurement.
{"formula": "Y3In3UTe8", "space_group": "R-3m", "property": "orbital make-up of the electronic states", "method": {"name": "r²SCAN+rVV10, with Löwdin's projections of the states", "program": "our DFT code", "known_error": "In our tests on 61 crystals, our DFT code and VASP agreed within 0.05 eV on a centre and 1 point on a share nine times in ten, but another choice of orbitals often changes a share by 10 to 60% of itself, and typically moves a centre by 0.1 eV, or by 0.3 for an early metal's d and 0.7 for a metal's p."}, "notes": ["Our DFT code projects the states on free atoms' orbitals, made orthogonal by Löwdin's method, and our own script averages over energy, so counts and shares are approximate.", "A shell's centre is the mean energy of the middle 80% of its filled states, over all its element's atoms, and its marks are the means around their 10% and 90% points. Its count includes its share of the bonds, so a formally empty shell has one too.", "In reality the 5f states of U are much changed by spin–orbit coupling and by correlation, which are left out, so their figures are only a rough guide.", "The shares of the highest filled and the lowest empty state are means over any states that are degenerate with them. Those within 0.3 eV can differ, since a flatter band nearby can outweigh that state.", "The rest of the states lies in shells that aren't named, such as most elements' outer s, or in no orbital, as between the atoms. Most metals' empty p shells aren't projected on, so their neighbours' counts and shares take in part of that weight.", "The d shells of Y and U are wide enough to take in part of the neighbours' states, so their weight in the filled states can be too high.", "These states are calculated without spin–orbit coupling, which would split In 5p and Te 5p.", "The remaining notes are on the crystal's structure and ground state.", "A partly filled 5f shell has several states in r²SCAN, and a calculation can end in one that is up to 0.1 eV per atom above the lowest, with another gap and another ranking of the magnetic orders.", "The ground state's moments on uranium are the spins alone, without the orbital moments that spin–orbit coupling brings. The real moments on uranium, and their order, may be quite different, or they may vanish.", "Spin–orbit coupling, which is left out, splits the 5f bands of uranium, and may change the band gap markedly.", "r²SCAN+rVV10 can choose the wrong magnetic order, or give one to a crystal that really has none."], "caution": "The crystal's structure or ground state is in some doubt; see the notes after the results.", "values": {"filled_shells": {"Y 4d": {"electrons_per_atom": 1.9, "centre_eV": null, "lower_mark_eV": null, "upper_mark_eV": -1.2}, "In 5s": {"electrons_per_atom": 1.9, "centre_eV": -3.61, "lower_mark_eV": -5.8, "upper_mark_eV": -0.8}, "In 5p": {"electrons_per_atom": 1.1, "centre_eV": null, "lower_mark_eV": null, "upper_mark_eV": -2.2}, "U 6d": {"electrons_per_atom": 2.4, "centre_eV": null, "lower_mark_eV": null, "upper_mark_eV": -1.5}, "U 5f": {"electrons_per_atom": 2.9, "centre_eV": -1.02, "lower_mark_eV": -2.2, "upper_mark_eV": -0.5}, "Te 5s": {"electrons_per_atom": 1.7, "centre_eV": -11.14, "lower_mark_eV": -11.6, "upper_mark_eV": -9.8}, "Te 5p": {"electrons_per_atom": 4.5, "centre_eV": -2.69, "lower_mark_eV": -4.4, "upper_mark_eV": -1.4}}, "shares_within_0.3_eV_of_the_valence_band_top_percent": {"Te 5p": 34, "U 5f": 32, "In 5s": 21, "Y 4d": 6, "Te 5s": 2, "In 5p": 2, "U 6d": 1, "the rest": 2}, "shares_within_0.3_eV_of_the_conduction_band_bottom_percent": {"U 5f": 69, "Te 5p": 17, "Y 4d": 7, "In 5s": 2, "In 5p": 1, "U 6d": 1, "the rest": 2}, "shares_of_the_highest_filled_state_percent": {"U 5f": 72, "Te 5p": 19, "In 5s": 5, "Y 4d": 2, "Te 5s": 1, "the rest": 2}, "shares_of_the_lowest_empty_state_percent": {"U 5f": 71, "Te 5p": 21, "Y 4d": 5, "In 5s": 1, "In 5p": 1, "the rest": 1}}, "structure": {"cell": {"a": 8.732, "c": 23.89}, "sites": [["Y", "9d", 0.5, 0, 0.5], ["In", "9e", 0.5, 0, 0], ["U", "3b", 0, 0, 0.5], ["Te", "6c", 0, 0, 0.241], ["Te", "18h", 0.167, 0.833, 0.5745]], "relaxed_in": "r²SCAN+rVV10", "starting_structure": "a calculated one from the Alexandria database"}, "ground_state": {"method": "r²SCAN+rVV10", "program": "our DFT code", "energy_above_hull_meV_per_atom": 48, "magnetic_order": "antiferromagnetic"}, "notes_on_the_results": {"notes": ["Part of Y 4d lies far down, among the s bands, which pull its lower mark down to −9.3 eV, and can pull its centre too, which comes out at −3.10 eV, so neither is given as a value.", "Part of In 5p lies far down, among the s bands, which pull its lower mark down to −11.2 eV, and can pull its centre too, which comes out at −4.65 eV, so neither is given as a value.", "Part of U 6d lies far down, among the s bands, which pull its lower mark down to −10.9 eV, and can pull its centre too, which comes out at −3.70 eV, so neither is given as a value.", "Energies are from the valence-band top, and states are counted down to −12 eV, or −17 for Y 4d, In 5s, In 5p, U 6d, Te 5s and Te 5p. A shell may have gaps between its marks, so its centre is a mean and needn't be a level. Weight in a distant band can pull a mark far out, and the centre too.", "The remaining notes are on the crystal's structure and ground state.", "A distortion to a lower symmetry strains the crystal by up to 0.3%, which is averaged out in the structure that is given.", "In r²SCAN+rVV10, a gap as narrow as this crystal's is often half the real one, or less."]}, "run_times": {"this_property": ["Our DFT code, r²SCAN+rVV10 single point with density of states, with its SCF unconverged (30 atoms, 48 k-points, 256-point k-mesh for the density of states, spin-polarised): 20 min on 16 vCPUs (Intel Xeon).", "Our DFT code, r²SCAN+rVV10 single point with density of states (30 atoms, 48 k-points, 256-point k-mesh for the density of states, spin-polarised): 56 min on 32 vCPUs (Intel Xeon).", "Together these used 35 vCPU-hours."]}}